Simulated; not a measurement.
{"material": "Ti₂Pd₃ on InGaAs₂(001)", "family": "metallic compounds on III–V and II–VI semiconductors", "design": {"semiconductor": "InGaAs2", "face": "(001)", "contact": "Ti2Pd3"}, "name": "Ti₂Pd₃ on InGaAs₂(001)", "semiconductor": "InGaAs2", "semiconductor_face": "(001)", "contact": "Ti2Pd3", "contact_structure": "relaxed from COD 1522188", "contact_space_group": "Cmcm", "spin": "none, so any magnetic order is left out", "terminating_element": null, "segregated_element": null, "method": "Periodic cells of alternating semiconductor and contact, each with two interfaces and its own orientation of the contact, which takes the strain. The learned potential PET-MAD chose each cell's endings and arrangement. Our DFT code then relaxed all but the semiconductor's middle in r²SCAN (PAW, 480 eV). A barrier joins r²SCAN's Fermi level to the bulk's HSE06 band edges through the electrostatic potential in that middle, with spin–orbit coupling in the valence edge. It and the interface energy are means of the cell's two interfaces. The interface energy is against the bulk semiconductor and the strained contact, whose strain energy is the learned potential's, at the chemical potentials given, which are in the middle of any range that is left free, and against the pure element for any added atoms. That with no reservoir has each cell at the potentials that favour it least, of those that the two crystals allow with the difference between the two mixed elements held as given. A relaxation has settled once its forces are under 0.12 eV/Å and the next step promises under 0.03 eV, or once they are under 0.35 eV/Å and two steps have gained under 0.03 eV.", "check_against_measurements": {"summary": "This method failed its comparison with measurements on such contacts. Against 47 published barriers of cleanly laid contacts on III–V crystals, nearly all pure metals and two on an antimony-covered face, it was 0.30 eV off (root mean square), and 0.19 eV too low on average. The difference between two contacts on one crystal was 0.22 eV off, which is worse than the 0.17 eV of predicting none, though the difference between two semiconductors under one metal did beat that. These compounds, the ordered alloys and interface energies are unchecked. So these values are this method's, and aren't known to be a real contact's.", "properties": {}}, "notes": ["arsenic's chemical potential is against its layers as r²SCAN relaxed them, which lie much further apart than in grey arsenic", "every interface is clean and at 0 K; the search lets the outer 3 to 4 Å of each crystal mix, which for a reactive metal can take up most or all of the contact, as that may be only 11 Å thick", "the search is short and can miss the lowest arrangement, and the barriers have no image lowering or band bending", "the k-mesh is shifted to leave out the zone's centre, so states at a band's very edge aren't sampled; a negative barrier means that the Fermi level lies in the band, and its size is rough", "VASP supplied the band edges' small steps from the k-mesh to the true extrema, and the spin–orbit shift", "the two mixed elements' chemical potentials differ as the energies of formation of InAs and GaAs do, or as nearly as the contact allows", "InGaAs₂ is an ordered crystal, which stands for the alloy with equal parts"], "caution": "Some of these results are doubtful; see the notes after them.", "electron_barrier_eV": -0.02, "hole_barrier_eV": 0.54, "hse06_band_gap_eV": 0.52, "interface_energy_J_per_m2": 0.33, "interface_energy_with_no_reservoir_J_per_m2": 0.69, "values_are": "means over the cells", "cells_without_a_result": 0, "barrier_standard_error_eV": 0.14, "barrier_standard_error_is": "from the 0.14 eV by which such a contact's cells usually scatter", "chemical_potentials_against_the_elements_eV": {"In": -0.36, "Ga": -0.49, "As": -0.36, "Ti": -0.79, "Pd": -0.52}, "cells": [{"contact_face": "(100)", "contact_strains_percent": [1.0, -1.0], "area_angstrom2": 86.3, "formula": "As45Ga20In20Pd52Ti32", "electron_barrier_eV": -0.02, "hole_barrier_eV": 0.54, "interface_energy_J_per_m2": 0.33, "k_mesh": [4, 4, 1], "largest_force_eV_per_angstrom": 0.137, "relaxation_settled": true, "thickest_mixed_layer_angstrom": 2.8, "contact_atoms": 84, "contact_atoms_over_3.6_angstrom_from_the_semiconductors": 47, "structure_from_the_learned_potential": {"lattice_angstrom": [[4.154, 8.308, 0.0], [-8.308, 4.154, 0.0], [-1.857, 2.367, 39.572]], "species": ["Pd", "Pd", "Pd", "Pd", "Pd", "Pd", "Pd", "Pd", "Ti", "Ti", "Ti", "Ti", "Ti", "Ti", "Ti", "Ti", "As", "As", "As", "As", "As", "Pd", "Pd", "Pd", "In", "In", "In", "In", "In", "As", "As", "As", "As", "As", "Ga", "Ga", "Ga", "Ga", "Ga", "As", "As", "As", "As", "As", "In", "In", "In", "In", "In", "As", "As", "As", "As", "As", "Ga", "Ga", "Ga", "Ga", "Ga", "As", "As", "As", "As", "As", "In", "In", "In", "In", "In", "As", "As", "As", "As", "As", "Ga", "Ga", "Ga", "Ga", "Ga", "As", "As", "As", "As", "As", "In", "In", "In", "In", "In", "As", "As", "As", "As", "As", "Ga", "Ga", "Ga", "Pd", "Ga", "Ga", "Pd", "Pd", "Pd", "As", "Pd", "Pd", "Pd", "Pd", "As", "Pd", "As", "As", "As", "Ti", "Ti", "Ti", "Ti", "Ti", "Ti", "Ti", "Ti", "Pd", "Pd", "Pd", "Pd", "Pd", "Pd", "Pd", "Pd", "Pd", "Pd", "Pd", "Pd", "Pd", "Pd", "Pd", "Pd", "Ti", "Ti", "Ti", "Ti", "Ti", "Ti", "Ti", "Ti", "Pd", "Pd", "Pd", "Pd", "Pd", "Pd", "Pd", "Pd", "Ti", "Ti", "Ti", "Ti", "Ti", "Ti", "Ti", "Ti", "Pd", "Pd", "Pd", "Pd", "Pd", "Pd", "Pd", "Pd"], "cartesian_positions_angstrom": [[-3.004, 10.241, -15.094], [-5.046, 6.21, -15.099], [2.424, 4.96, -15.068], [-1.73, 7.29, -15.083], [1.154, 8.325, -14.993], [-0.833, 4.156, -14.996], [0.263, 0.834, -14.984], [-3.875, 3.02, -14.96], [-2.837, 5.174, -13.762], [-6.0, 4.024, -13.731], [0.275, 6.16, -13.742], [3.276, 7.157, -13.705], [-1.836, 2.062, -13.681], [1.184, 2.924, -13.674], [-3.929, 8.184, -13.524], [-0.751, 9.336, -13.504], [-2.935, 10.361, -12.497], [-4.974, 6.032, -12.515], [-1.748, 7.182, -12.469], [2.12, 4.977, -12.418], [1.455, 8.337, -12.215], [-0.853, 3.992, -12.235], [-0.032, 0.999, -12.208], [-3.751, 3.416, -12.206], [-1.93, 2.316, -10.336], [-2.126, 5.552, -10.291], [-6.354, 5.653, -10.153], [2.04, 6.46, -10.182], [-2.022, 11.139, -10.095], [-4.164, 6.191, -8.739], [-4.069, 2.065, -8.735], [-0.086, 6.213, -8.689], [-4.136, 10.442, -8.667], [-0.015, 2.115, -8.551], [-4.119, 4.141, -7.304], [-4.136, 8.293, -7.357], [-0.039, 0.013, -7.22], [0.046, 4.199, -7.231], [-0.04, 8.312, -7.326], [-6.215, 4.148, -5.931], [2.128, 4.155, -5.929], [2.026, 8.304, -5.918], [-2.062, 4.161, -5.916], [-2.09, 8.312, -5.95], [-2.077, 10.385, -4.323], [-6.231, 6.231, -4.323], [2.077, 6.231, -4.323], [-2.077, 2.077, -4.323], [-2.077, 6.231, -4.323], [-4.154, 2.077, -2.726], [-4.154, 6.231, -2.726], [-4.154, 10.385, -2.726], [0.0, 2.077, -2.726], [0.0, 6.231, -2.726], [-4.154, 4.154, -1.363], [-4.154, 8.308, -1.363], [0.0, 0.0, -1.363], [0.0, 4.154, -1.363], [0.0, 8.308, -1.363], [-6.231, 4.154, 0.0], [2.077, 4.154, 0.0], [2.077, 8.308, 0.0], [-2.077, 4.154, 0.0], [-2.077, 8.308, 0.0], [-2.077, 10.385, 1.597], [-6.231, 6.231, 1.597], [2.077, 6.231, 1.597], [-2.077, 2.077, 1.597], [-2.077, 6.231, 1.597], [-4.154, 2.077, 3.195], [-4.154, 6.231, 3.195], [-4.154, 10.385, 3.195], [0.0, 2.077, 3.195], [0.0, 6.231, 3.195], [-4.154, 4.154, 4.557], [-4.154, 8.308, 4.557], [0.0, 0.0, 4.557], [0.0, 4.154, 4.557], [0.0, 8.308, 4.557], [-6.212, 4.127, 5.936], [2.054, 4.115, 5.929], [2.072, 8.3, 5.935], [-2.081, 4.214, 5.925], [-2.065, 8.25, 5.938], [-1.987, 2.124, 7.448], [-1.953, 10.323, 7.504], [1.934, 6.195, 7.508], [-6.277, 6.188, 7.533], [-2.157, 6.227, 7.624], [-4.184, 10.421, 8.959], [-3.938, 2.051, 9.163], [-4.271, 6.516, 9.219], [-0.003, 2.085, 9.193], [-0.117, 6.152, 9.269], [-4.656, 4.148, 10.151], [-8.128, 4.124, 10.398], [0.84, 4.041, 10.49], [-4.942, 8.599, 10.566], [-0.404, 8.182, 10.67], [-2.552, 9.488, 10.864], [-4.315, 6.032, 11.734], [-2.912, 1.467, 11.764], [-0.968, 5.264, 11.803], [2.514, 6.475, 11.767], [-6.284, 3.529, 11.879], [3.575, 8.403, 12.977], [1.573, 4.42, 12.983], [0.547, 7.339, 13.057], [-1.413, 3.149, 13.068], [-3.794, 9.661, 13.122], [-2.49, 6.757, 13.202], [-0.685, 10.388, 13.29], [-6.115, 5.585, 13.322], [-3.713, 4.374, 13.998], [1.463, 9.504, 14.48], [-4.743, 7.526, 14.499], [-0.576, 5.387, 14.509], [2.551, 6.425, 14.608], [-2.74, 11.66, 14.649], [0.372, 2.318, 14.705], [-1.569, 8.514, 14.726], [-1.811, 3.375, 15.738], [-2.777, 6.309, 15.795], [1.449, 4.405, 15.808], [3.448, 8.551, 15.828], [0.527, 7.414, 15.852], [-4.723, 2.486, 15.862], [-5.577, 5.331, 15.853], [-3.629, 9.513, 15.871], [-3.609, 4.342, 17.551], [0.509, 2.254, 17.372], [-1.526, 8.481, 17.395], [2.628, 6.392, 17.425], [1.382, 9.599, 17.42], [-2.763, 11.708, 17.404], [-0.683, 5.396, 17.394], [-4.814, 7.519, 17.395], [-0.679, 10.633, 18.668], [3.479, 8.555, 18.65], [-2.721, 6.496, 18.648], [1.426, 4.394, 18.629], [-1.559, 3.268, 18.67], [-5.725, 5.388, 18.64], [0.521, 7.42, 18.647], [-3.622, 9.527, 18.66], [1.273, 9.631, 20.224], [-2.869, 11.754, 20.207], [-0.787, 5.469, 20.205], [-4.936, 7.582, 20.205], [-3.512, 4.266, 20.263], [0.642, 2.195, 20.21], [-1.415, 8.405, 20.223], [2.724, 6.334, 20.207], [-0.665, 10.654, 21.792], [3.463, 8.549, 21.769], [-2.726, 6.496, 21.772], [1.401, 4.372, 21.763], [-1.582, 3.245, 21.797], [-5.687, 5.403, 21.776], [0.521, 7.394, 21.786], [-3.585, 9.537, 21.761], [1.325, 9.564, 23.044], [-2.731, 11.767, 22.978], [-0.732, 5.382, 23.01], [-4.797, 7.555, 23.026], [-3.604, 4.356, 23.05], [0.528, 2.213, 23.028], [-1.488, 8.491, 23.041], [2.635, 6.336, 22.954]]}, "structure_relaxed_in_r2scan": {"lattice_angstrom": [[4.154, 8.308, 0.0], [-8.308, 4.154, 0.0], [-1.951, 2.414, 39.543]], "species": ["Pd", "Pd", "Pd", "Pd", "Pd", "Pd", "Pd", "Pd", "Ti", "Ti", "Ti", "Ti", "Ti", "Ti", "Ti", "Ti", "As", "As", "As", "As", "As", "Pd", "Pd", "Pd", "In", "In", "In", "In", "In", "As", "As", "As", "As", "As", "Ga", "Ga", "Ga", "Ga", "Ga", "As", "As", "As", "As", "As", "In", "In", "In", "In", "In", "As", "As", "As", "As", "As", "Ga", "Ga", "Ga", "Ga", "Ga", "As", "As", "As", "As", "As", "In", "In", "In", "In", "In", "As", "As", "As", "As", "As", "Ga", "Ga", "Ga", "Ga", "Ga", "As", "As", "As", "As", "As", "In", "In", "In", "In", "In", "As", "As", "As", "As", "As", "Ga", "Ga", "Ga", "Pd", "Ga", "Ga", "Pd", "Pd", "Pd", "As", "Pd", "Pd", "Pd", "Pd", "As", "Pd", "As", "As", "As", "Ti", "Ti", "Ti", "Ti", "Ti", "Ti", "Ti", "Ti", "Pd", "Pd", "Pd", "Pd", "Pd", "Pd", "Pd", "Pd", "Pd", "Pd", "Pd", "Pd", "Pd", "Pd", "Pd", "Pd", "Ti", "Ti", "Ti", "Ti", "Ti", "Ti", "Ti", "Ti", "Pd", "Pd", "Pd", "Pd", "Pd", "Pd", "Pd", "Pd", "Ti", "Ti", "Ti", "Ti", "Ti", "Ti", "Ti", "Ti", "Pd", "Pd", "Pd", "Pd", "Pd", "Pd", "Pd", "Pd"], "cartesian_positions_angstrom": [[-2.862, 10.203, -15.077], [-4.908, 6.104, -15.076], [2.438, 4.907, -15.036], [-1.67, 7.292, -15.076], [1.286, 8.212, -14.979], [-0.711, 4.023, -14.968], [0.247, 0.815, -14.954], [-3.83, 3.081, -14.905], [-2.679, 5.174, -13.749], [-5.999, 3.989, -13.688], [0.352, 6.106, -13.718], [3.382, 7.031, -13.646], [-1.815, 2.019, -13.664], [1.298, 2.853, -13.62], [-3.841, 8.107, -13.487], [-0.666, 9.313, -13.51], [-2.833, 10.282, -12.456], [-4.874, 5.946, -12.486], [-1.624, 7.172, -12.434], [2.172, 4.919, -12.36], [1.558, 8.304, -12.205], [-0.751, 3.911, -12.209], [0.006, 0.996, -12.184], [-3.686, 3.582, -12.111], [-1.889, 2.259, -10.381], [-2.196, 5.486, -10.341], [-6.439, 5.708, -10.161], [1.992, 6.425, -10.141], [-2.058, 11.202, -10.054], [-4.206, 6.224, -8.754], [-4.067, 2.061, -8.768], [-0.163, 6.188, -8.686], [-4.167, 10.448, -8.636], [-0.062, 2.122, -8.478], [-4.137, 4.153, -7.337], [-4.157, 8.293, -7.353], [-0.074, 0.012, -7.188], [0.02, 4.202, -7.202], [-0.077, 8.314, -7.355], [-6.224, 4.147, -5.933], [2.115, 4.158, -5.916], [1.977, 8.301, -5.912], [-2.091, 4.168, -5.908], [-2.109, 8.317, -5.946], [-2.077, 10.385, -4.323], [-6.231, 6.231, -4.323], [2.077, 6.231, -4.323], [-2.077, 2.077, -4.323], [-2.077, 6.231, -4.323], [-4.154, 2.077, -2.726], [-4.154, 6.231, -2.726], [-4.154, 10.385, -2.726], [0.0, 2.077, -2.726], [0.0, 6.231, -2.726], [-4.154, 4.154, -1.363], [-4.154, 8.308, -1.363], [0.0, 0.0, -1.363], [0.0, 4.154, -1.363], [0.0, 8.308, -1.363], [-6.231, 4.154, 0.0], [2.077, 4.154, 0.0], [2.077, 8.308, 0.0], [-2.077, 4.154, 0.0], [-2.077, 8.308, 0.0], [-2.077, 10.385, 1.597], [-6.231, 6.231, 1.597], [2.077, 6.231, 1.597], [-2.077, 2.077, 1.597], [-2.077, 6.231, 1.597], [-4.154, 2.077, 3.195], [-4.154, 6.231, 3.195], [-4.154, 10.385, 3.195], [0.0, 2.077, 3.195], [0.0, 6.231, 3.195], [-4.154, 4.154, 4.557], [-4.154, 8.308, 4.557], [0.0, 0.0, 4.557], [0.0, 4.154, 4.557], [0.0, 8.308, 4.557], [-6.211, 4.13, 5.908], [2.06, 4.116, 5.921], [2.078, 8.312, 5.927], [-2.077, 4.216, 5.916], [-2.063, 8.256, 5.932], [-1.986, 2.133, 7.466], [-1.974, 10.345, 7.492], [1.96, 6.2, 7.505], [-6.238, 6.178, 7.531], [-2.123, 6.229, 7.631], [-4.172, 10.461, 8.95], [-3.961, 2.074, 9.145], [-4.233, 6.505, 9.214], [0.027, 2.093, 9.18], [-0.074, 6.183, 9.262], [-4.722, 4.154, 10.132], [-8.12, 4.13, 10.41], [0.852, 4.032, 10.479], [-4.953, 8.605, 10.506], [-0.345, 8.212, 10.667], [-2.535, 9.514, 10.863], [-4.4, 6.093, 11.711], [-2.939, 1.562, 11.828], [-0.852, 5.303, 11.807], [2.488, 6.414, 11.912], [-6.286, 3.541, 11.91], [3.595, 8.449, 12.956], [1.576, 4.225, 12.962], [0.452, 7.47, 13.082], [-1.467, 3.235, 13.085], [-3.697, 9.699, 13.139], [-2.517, 6.707, 13.167], [-0.72, 10.401, 13.329], [-6.178, 5.628, 13.292], [-3.754, 4.349, 13.983], [1.456, 9.51, 14.519], [-4.694, 7.52, 14.5], [-0.576, 5.366, 14.506], [2.515, 6.412, 14.575], [-2.743, 11.7, 14.659], [0.318, 2.33, 14.683], [-1.631, 8.487, 14.7], [-1.824, 3.351, 15.807], [-2.743, 6.285, 15.812], [1.488, 4.367, 15.797], [3.456, 8.532, 15.812], [0.473, 7.409, 15.84], [-4.776, 2.381, 15.908], [-5.672, 5.424, 15.854], [-3.668, 9.579, 15.876], [-3.741, 4.337, 17.529], [0.424, 2.287, 17.394], [-1.61, 8.44, 17.411], [2.56, 6.428, 17.455], [1.394, 9.521, 17.436], [-2.749, 11.73, 17.431], [-0.622, 5.346, 17.401], [-4.742, 7.549, 17.415], [-0.687, 10.587, 18.678], [3.487, 8.558, 18.693], [-2.716, 6.424, 18.643], [1.454, 4.377, 18.651], [-1.659, 3.27, 18.645], [-5.77, 5.454, 18.649], [0.456, 7.401, 18.674], [-3.648, 9.574, 18.674], [1.256, 9.56, 20.218], [-2.795, 11.824, 20.216], [-0.791, 5.36, 20.193], [-4.843, 7.635, 20.203], [-3.638, 4.236, 20.252], [0.581, 2.274, 20.207], [-1.511, 8.354, 20.215], [2.691, 6.389, 20.205], [-0.67, 10.603, 21.771], [3.495, 8.54, 21.768], [-2.72, 6.435, 21.74], [1.441, 4.37, 21.748], [-1.663, 3.238, 21.759], [-5.742, 5.469, 21.75], [0.458, 7.38, 21.763], [-3.62, 9.602, 21.756], [1.358, 9.51, 23.01], [-2.643, 11.794, 22.981], [-0.695, 5.311, 22.969], [-4.714, 7.558, 22.998], [-3.724, 4.363, 23.009], [0.434, 2.267, 22.998], [-1.587, 8.458, 23.01], [2.562, 6.378, 22.949]]}}], "notes_on_the_results": {"notes": ["in cell 1 the two interfaces together are rich in the semiconductor's anions, as the search could choose among a face's endings and add atoms; a real contact with fewer to draw on could have another barrier", "at electron barriers under 0.17 eV the Fermi level is inside r²SCAN's own conduction band, whose electrons may hold the barrier up", "in its cell the two crystals have mixed, so the interface isn't abrupt: the barrier there is that of the mixed layer found, and not of the contact's own crystal and face, and the interface energy includes the heat of that reaction, as far as this thin cell and short search let it go", "the search could add or remove atoms at the chemical potentials given, as if from a reservoir, and the interface energy includes what that gained; had the two crystals been their only source, with pure elements left over or the alloy's proportions shifted, the same cells would give 0.69 J/m², or less if those elements reacted in turn", "along (001) this ordered alloy is a stack of pure planes, and the search tried only three of each face's four endings, so which parent compound's layer meets the contact, and a surplus of up to a plane, may come from that limit or from only a slight preference", "the calculated gap is 0.2 to 0.4 eV narrower than the measured one"]}, "run_times": ["structure search with the learned potential PET-MAD, 2 runs (131 to 169 atoms): 1,099 to 1,258 s each on 16 vCPUs (AMD EPYC).", "r²SCAN relaxation in our DFT code (169 atoms): 529 s on 16 vCPUs (AMD EPYC).", "r²SCAN single point in our DFT code (169 atoms): 539 s on 60 vCPUs (AMD EPYC)."]}